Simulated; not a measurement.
{"formula": "CaLa4Mg5", "space_group": "P4/mmm", "property": "plasma frequency and Fermi velocity", "method": {"name": "r²SCAN", "program": "The DFT code and BoltzTraP2 26.3.1", "known_error": "In our tests on 28 metals, its plasma frequencies missed the measured ones by 13% in the median and were mostly too high, most of all in the magnets Fe and FeSn, at 1.7 and 2.6 times the measured."}, "notes": ["BoltzTraP2 interpolated the bands from 180 irreducible k-points. The sums over the Fermi surface are at 300 K, without spin–orbit coupling. The plasma frequency is Drude's, unscreened. All electrons are taken to have one mean free path λ, which isn't calculated. Correlations that make electrons heavier are left out.", "These are the figures of the magnetic order that is given, and can change much with that order."], "caution": "The crystal's structure or ground state is in some doubt; see the notes after the results.", "structure": {"cell": {"a": 3.989, "c": 19.844}, "sites": [["Ca", "1a", 0, 0, 0], ["La", "2g", 0, 0, 0.2008], ["La", "2g", 0, 0, 0.3987], ["Mg", "1d", 0.5, 0.5, 0.5], ["Mg", "2h", 0.5, 0.5, 0.0998], ["Mg", "2h", 0.5, 0.5, 0.2996]], "relaxed_in": "r²SCAN", "starting_structure": "a calculated one from the Alexandria database"}, "values": {"plasma_frequency_eV": 2.7, "rms_fermi_velocity_1e5_m_per_s": 3.38, "resistivity_times_mean_free_path_1e-16_ohm_m2": 25.8, "lowest_plasma_frequency_eV": 2.49, "highest_plasma_frequency_eV": 2.79, "resistivity_times_mean_free_path_along_best_axis_1e-16_ohm_m2": 23.1, "resistivity_times_mean_free_path_along_worst_axis_1e-16_ohm_m2": 33.6, "spin_polarisation_of_current_percent": 0}, "ground_state": {"method": "r²SCAN", "program": "dft", "energy_above_hull_meV_per_atom": 7, "magnetic_order": "ferrimagnetic", "kind_of_order_is_decided_in_this_method": false}, "notes_on_the_results": {"notes": ["The plasma frequency is 2.79 eV in the ab plane and 2.49 along c, with a root mean square of 2.70.", "The resistivity times λ is 23.1 × 10⁻¹⁶ Ω m² in the ab plane and 33.6 along c, with a harmonic mean of 25.8.", "The mean plasma frequency is 1.91 eV for the majority spin and 1.91 eV for the minority spin, which add in squares. In these sums the two spins have 0.46 and 0.31 states per eV and atom, with root-mean-square velocities of 3.10 and 3.76 × 10⁵ m/s. With one relaxation time, the current's spin polarisation is 0%.", "The remaining notes are on the crystal's structure and ground state.", "The magnetic order is undecided, since the lowest states are too close to rank with confidence. DFT often gives a metal weak moments that the real one lacks, so this one's may not be real."]}, "run_times": {"this_property": ["r²SCAN single point with band energies, 5 runs (10 atoms, 324 k-points, spin-polarised): from 24 s (bands at 40 k-points) to 52 s (bands at 320 k-points) on 16 vCPUs (AMD EPYC), summing to 3.1 min.", "BoltzTraP2, band interpolation and Boltzmann transport, 3 runs (10 atoms): from 5 s (20 bands, 40 irreducible k-points) to 6 s (20 bands, 84 irreducible k-points) on 4 vCPUs (AMD EPYC), summing to 16 s.", "Together these used 51 vCPU-minutes."]}}